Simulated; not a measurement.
{"material": "amorphous SiO₂/largely crystalline HfO₂ with an oxide layer of 75% Al and 25% Ti", "family": "dipole layers between amorphous silica and largely crystalline hafnia", "design": {"dopant": "Al", "codopant": "Ti", "share": 25}, "added_cations_1e14_per_cm2": {"Al": 5.44, "Ti": 1.81}, "method": "Learned potentials made this structure. NEP89 quenched the two films, and PET-MAD relaxed them, and then, with every mass set to 25 u, melted the middle of the stack at 5000 K, held it at 3200 K for 4.5 ps, cooled it to 1400 K in 9 ps and then to 100 K, and relaxed it. r²SCAN at 500 eV (PAW, Γ point, dipole correction) then relaxed it for up to 12 steps, towards 0.12 eV/Å. Atoms tagged 0 stayed where the potentials put them, and those tagged 2 moved as one body. The undoped stacks' and crystalline oxides' values were calculated beforehand in the DFT code, with the same PAW files. A threshold shift is the vacuum step of a blank, which is the same stack with a layer of HfO₂, less this stack's.", "check_against_measurements": "This method missed its check: for six elements, differences between mean shifts were 0.32 V off, where 0.25 was allowed and predicting no change gives 0.44. That supports a large change's direction, and not its size. The other quantities are unchecked. Measured with Al alone, in other stacks: +40 mV for each 10¹⁴/cm² (Suarez-Segovia et al., IEEE Electron Device Letters), and +0.12 V for 0.56 nm of its oxide (Zheng et al., IEEE Transactions on Electron Devices, 2022). Measured with Ti alone, in other stacks: about +0.25 V for 1 nm of its oxide (Maeng et al., Applied Physics Letters 96, 082905, 2010).", "limits": "There is no silicon channel, gate metal or fixed charge, and the layer was put at the interface by hand. The potentials have no explicit long-range electrostatics. PET-MAD's energies favour large dipoles more than r²SCAN's do, so it probably exaggerates differences between layers. The slab's free faces can set its gap. The melt's height is fixed by an assumed volume for each oxide, which the added thickness mostly repeats.", "note": "This is one small glass. Its step scatters from glass to glass by 0.6 to 1.2 V, depending on the layer, so only the mean of many is a prediction. A state's shares are as the DFT code divides it among the atoms, and another division would give other shares.", "zero_of_the_shifts": "The blank only adds HfO₂ to HfO₂, which should shift nothing, yet its vacuum step lies 0.26 ± 0.05 V from that of the stack with no layer, for an unknown cause. So the zero of these shifts is unsure by about that much, and those from the blank were mostly more negative than the measured ones.", "threshold_shift_of_all_cells_V": {"mean": 0.167, "standard_error": 0.069, "cells": 128, "mean_from_the_stack_with_no_layer": 0.431}, "r2SCAN": {"vacuum_step_hafnia_less_silica_eV": -1.825, "slab_gap_eV": 4.007, "highest_filled_state_shares": {"O": 0.95, "Si": 0.0, "Hf": 0.05, "Al": 0.0, "Ti": 0.0}, "lowest_empty_state_shares": {"O": 0.2, "Si": 0.01, "Hf": 0.03, "Al": 0.01, "Ti": 0.76}, "threshold_shift_V": 0.232, "largest_force_left_eV_per_angstrom": 0.11, "dopants": {"Al": {"effective_coordination_number": 4.01, "oxygen_bond_angstrom": 1.78, "share_of_its_oxygens_on_Si": 0.33, "share_of_its_oxygens_on_Hf": 0.62}, "Ti": {"effective_coordination_number": 4.14, "oxygen_bond_angstrom": 1.84, "share_of_its_oxygens_on_Si": 0.33, "share_of_its_oxygens_on_Hf": 0.44}}, "Si_O_Si_bridges": 41, "oxygens_on_one_Si": 14, "O_O_bonds": 0}, "structure_from_the_learned_potentials": {"cell_angstrom": [10.5, 10.5, 28.0], "elements": "O O O Si O Si O Si O O O Si Si O Si O Si O O Si O O O Si Si O O O Si Si O Si O Si O Si O Si O Si O O Si O Si O O O O Si O O O O O O O O O O Si O Si O Si O O O O O Si O O O O O Hf O Hf Hf Hf Hf O O O O Hf O O Hf O O Hf O O Hf O O Hf O O O Hf O O O O Hf O Hf Hf O O O Hf O Hf O Hf O Hf O O Hf O O O O O O O O O O Hf Hf O Hf O Hf O O Hf O O O O Al O O Al O Al O Ti Al O O O O O Al O Al Ti", "tags": "000101100101110000010110110111000110101010011011010010101100001101010001111121112211212122222212221121112121221222111212111222212112112122122112111111111111111111111", "positions_angstrom": [[5.747, 2.725, 7.402], [1.735, 3.892, 5.433], [0.318, 4.396, 7.58], [6.423, 2.881, 8.861], [6.294, 5.914, 7.262], [4.809, 2.557, 11.251], [1.665, 3.774, 9.745], [0.259, 4.372, 5.952], [9.318, 0.576, 5.171], [1.381, 5.28, 15.048], [5.131, 6.697, 5.166], [0.43, 0.022, 10.851], [0.624, 4.909, 9.116], [8.4, 1.305, 14.712], [8.843, 1.992, 5.832], [10.344, 5.91, 5.549], [7.461, 5.685, 8.364], [9.013, 8.357, 5.811], [1.593, 8.544, 7.535], [6.675, 6.386, 11.294], [6.5, 4.325, 5.211], [5.695, 9.326, 9.547], [10.455, 10.041, 12.306], [5.953, 2.95, 5.813], [1.631, 8.066, 9.112], [5.198, 5.911, 11.784], [3.918, 0.04, 8.398], [9.846, 4.802, 10.102], [8.134, 5.305, 13.566], [4.303, 8.973, 8.741], [9.634, 3.344, 5.342], [9.035, 6.769, 6.013], [1.346, 0.962, 8.204], [1.819, 2.858, 11.091], [5.77, 2.701, 12.519], [6.416, 5.857, 5.632], [0.827, 9.133, 10.039], [2.049, 9.017, 6.053], [6.86, 1.373, 9.386], [10.226, 0.905, 8.234], [6.996, 6.428, 9.719], [4.352, 7.884, 7.505], [3.193, 3.701, 6.161], [1.183, 6.478, 9.158], [7.702, 4.919, 17.064], [0.735, 9.336, 5.195], [3.17, 8.263, 9.658], [9.746, 5.128, 13.201], [9.304, 1.963, 7.4], [6.534, 9.158, 12.71], [8.743, 6.346, 7.586], [9.842, 10.011, 7.508], [1.556, 1.256, 11.012], [4.4, 3.028, 5.248], [7.0, 7.839, 11.901], [3.531, 5.275, 6.642], [5.348, 3.405, 9.964], [3.335, 3.124, 11.672], [7.236, 1.981, 5.496], [2.794, 10.474, 6.16], [9.833, 9.723, 5.908], [7.792, 6.409, 5.058], [6.06, 0.251, 10.294], [6.866, 10.4, 11.687], [3.943, 6.858, 6.268], [9.865, 0.779, 9.822], [7.516, 4.09, 8.681], [0.77, 3.525, 12.195], [2.828, 7.73, 5.455], [3.059, 2.506, 7.283], [2.815, 0.906, 7.513], [4.704, 1.002, 10.805], [5.22, 9.415, 15.991], [4.441, 3.027, 16.573], [1.341, 6.438, 17.976], [6.072, 0.48, 17.829], [0.503, 5.707, 22.512], [7.722, 5.29, 11.952], [7.463, 1.897, 18.63], [0.592, 8.5, 18.622], [2.254, 8.371, 21.407], [7.501, 5.707, 22.512], [9.276, 2.625, 19.296], [7.675, 3.337, 17.314], [7.503, 6.96, 20.928], [4.19, 7.068, 17.311], [9.252, 8.37, 21.41], [8.52, 0.731, 17.196], [7.5, 4.236, 21.124], [5.749, 3.12, 21.414], [0.501, 9.486, 21.124], [9.25, 4.559, 22.939], [7.503, 0.455, 22.518], [7.5, 1.709, 20.936], [9.957, 7.845, 14.477], [0.502, 0.454, 22.518], [5.756, 9.808, 22.939], [2.252, 4.557, 22.941], [0.523, 1.855, 18.796], [0.507, 2.049, 16.747], [7.504, 9.488, 21.121], [2.8, 9.145, 16.508], [4.016, 2.628, 18.491], [5.721, 8.458, 19.146], [5.747, 1.752, 22.89], [7.686, 8.463, 16.595], [2.25, 7.0, 22.879], [0.259, 6.453, 16.158], [5.752, 7.002, 22.882], [4.0, 5.707, 22.51], [4.44, 5.149, 16.215], [3.998, 4.234, 21.122], [9.25, 9.806, 22.942], [9.253, 1.75, 22.89], [3.808, 8.555, 14.664], [9.196, 8.413, 19.305], [3.177, 6.48, 18.834], [2.249, 1.747, 22.893], [6.922, 0.104, 15.907], [5.749, 4.562, 22.936], [1.943, 0.426, 16.244], [5.8, 2.888, 19.302], [3.068, 1.235, 14.917], [2.25, 3.117, 21.417], [0.501, 6.959, 20.927], [4.002, 6.96, 20.926], [2.254, 9.805, 22.937], [7.609, 5.855, 18.391], [9.254, 7.0, 22.884], [10.463, 8.283, 16.86], [2.571, 8.438, 19.259], [0.501, 1.707, 20.935], [9.09, 5.444, 16.348], [0.818, 10.467, 18.333], [9.25, 3.119, 21.416], [4.419, 9.499, 17.827], [3.999, 1.708, 20.935], [5.754, 8.371, 21.408], [2.139, 2.915, 19.264], [4.004, 0.454, 22.517], [4.006, 9.487, 21.123], [3.366, 0.782, 17.874], [7.497, 7.773, 18.494], [0.502, 4.234, 21.125], [4.995, 9.083, 13.165], [3.774, 4.699, 18.179], [6.314, 5.287, 16.294], [9.664, 1.202, 15.904], [2.065, 8.83, 13.919], [0.256, 0.017, 15.154], [9.511, 4.056, 11.626], [4.148, 6.554, 14.567], [4.422, 2.323, 14.938], [5.933, 1.449, 14.803], [4.0, 5.39, 13.069], [8.254, 7.996, 14.948], [4.183, 4.03, 14.344], [7.591, 3.957, 14.257], [7.556, 6.579, 14.275], [2.36, 5.678, 12.552], [7.422, 9.342, 14.105], [1.019, 4.914, 13.389], [8.565, 2.672, 12.116], [0.383, 9.278, 13.831], [7.408, 2.341, 13.435]]}, "structure_after_r2SCAN": {"cell_angstrom": [10.5, 10.5, 28.0], "elements": "O O O Si O Si O Si O O O Si Si O Si O Si O O Si O O O Si Si O O O Si Si O Si O Si O Si O Si O Si O O Si O Si O O O O Si O O O O O O O O O O Si O Si O Si O O O O O Si O O O O O Hf O Hf Hf Hf Hf O O O O Hf O O Hf O O Hf O O Hf O O Hf O O O Hf O O O O Hf O Hf Hf O O O Hf O Hf O Hf O Hf O O Hf O O O O O O O O O O Hf Hf O Hf O Hf O O Hf O O O O Al O O Al O Al O Ti Al O O O O O Al O Al Ti", "tags": "000101100101110000010110110111000110101010011011010010101100001101010001111121112211212122222212221121112121221222111212111222212112112122122112111111111111111111111", "positions_angstrom": [[5.747, 2.725, 7.402], [1.735, 3.892, 5.433], [0.318, 4.396, 7.58], [6.433, 2.887, 8.853], [6.294, 5.914, 7.262], [4.786, 2.556, 11.255], [1.647, 3.811, 9.701], [0.259, 4.372, 5.952], [9.318, 0.576, 5.171], [1.466, 5.531, 14.82], [5.131, 6.697, 5.166], [0.459, 0.068, 10.802], [0.63, 4.959, 9.079], [8.617, 1.517, 14.489], [8.843, 1.992, 5.832], [10.344, 5.91, 5.549], [7.461, 5.685, 8.364], [9.013, 8.357, 5.811], [1.593, 8.544, 7.535], [6.648, 6.582, 11.171], [6.5, 4.325, 5.211], [5.708, 9.336, 9.519], [10.52, 10.141, 12.27], [5.953, 2.95, 5.813], [1.645, 8.087, 9.109], [5.115, 6.145, 11.427], [3.918, 0.04, 8.398], [9.832, 4.893, 10.031], [8.16, 5.508, 13.401], [4.309, 8.976, 8.732], [9.634, 3.344, 5.342], [9.035, 6.769, 6.013], [1.346, 0.962, 8.204], [1.811, 2.9, 11.035], [5.61, 2.67, 12.648], [6.416, 5.857, 5.632], [0.837, 9.166, 10.015], [2.049, 9.017, 6.053], [6.877, 1.369, 9.293], [10.226, 0.905, 8.234], [7.063, 6.578, 9.629], [4.352, 7.884, 7.505], [3.193, 3.701, 6.161], [1.206, 6.507, 9.131], [7.863, 5.356, 16.805], [0.735, 9.336, 5.195], [3.179, 8.282, 9.665], [9.754, 5.275, 12.995], [9.304, 1.963, 7.4], [6.568, 9.349, 12.655], [8.743, 6.346, 7.586], [9.842, 10.011, 7.508], [1.574, 1.304, 10.939], [4.4, 3.028, 5.248], [6.95, 8.006, 11.84], [3.531, 5.275, 6.642], [5.426, 3.405, 10.022], [3.318, 3.152, 11.585], [7.236, 1.981, 5.496], [2.794, 10.474, 6.16], [9.833, 9.723, 5.908], [7.792, 6.409, 5.058], [6.077, 0.28, 10.218], [6.932, 10.529, 11.586], [3.943, 6.858, 6.268], [9.857, 0.804, 9.812], [7.516, 4.09, 8.681], [0.768, 3.578, 12.145], [2.828, 7.73, 5.455], [3.059, 2.506, 7.283], [2.815, 0.906, 7.513], [4.725, 1.021, 10.756], [5.4, 9.815, 15.951], [4.564, 3.469, 16.168], [1.557, 6.922, 17.712], [6.251, 0.972, 17.707], [0.741, 6.313, 22.149], [7.616, 5.452, 11.856], [7.691, 2.413, 18.35], [0.825, 9.082, 18.26], [2.492, 8.977, 21.045], [7.74, 6.314, 22.149], [9.515, 3.225, 18.946], [7.9, 3.763, 16.948], [7.741, 7.566, 20.566], [4.144, 7.521, 16.644], [9.49, 8.977, 21.048], [8.726, 1.13, 17.006], [7.738, 4.842, 20.762], [5.987, 3.726, 21.051], [0.739, 10.092, 20.762], [9.489, 5.166, 22.577], [7.742, 1.061, 22.155], [7.738, 2.315, 20.574], [10.061, 8.069, 14.301], [0.74, 1.06, 22.156], [5.995, 10.414, 22.577], [2.49, 5.164, 22.579], [0.764, 2.466, 18.45], [0.675, 2.563, 16.381], [7.743, 10.095, 20.758], [2.959, 9.8, 16.372], [4.262, 3.239, 18.139], [5.87, 8.863, 18.818], [5.985, 2.358, 22.528], [7.895, 8.772, 16.428], [2.488, 7.606, 22.517], [0.459, 6.867, 15.878], [5.99, 7.609, 22.519], [4.239, 6.313, 22.147], [4.601, 5.534, 15.796], [4.237, 4.84, 20.759], [9.488, 10.412, 22.58], [9.492, 2.356, 22.528], [3.937, 8.812, 14.739], [9.431, 8.916, 18.956], [3.409, 7.05, 18.38], [2.487, 2.354, 22.53], [7.135, 0.378, 15.799], [5.987, 5.168, 22.573], [2.198, 1.065, 15.913], [6.054, 3.491, 18.95], [3.31, 1.65, 14.487], [2.488, 3.723, 21.054], [0.74, 7.565, 20.564], [4.24, 7.566, 20.564], [2.492, 10.411, 22.575], [7.787, 6.213, 18.184], [9.492, 7.607, 22.521], [10.738, 8.751, 16.528], [2.848, 9.019, 18.889], [0.74, 2.313, 20.572], [9.25, 5.939, 16.123], [0.966, 11.055, 18.065], [9.488, 3.726, 21.053], [4.558, 10.167, 17.712], [4.237, 2.314, 20.572], [5.993, 8.977, 21.045], [2.37, 3.553, 18.907], [4.242, 1.061, 22.155], [4.245, 10.093, 20.761], [3.497, 1.432, 17.607], [7.7, 8.127, 18.331], [0.74, 4.84, 20.762], [5.06, 9.38, 13.18], [4.059, 5.262, 17.824], [6.464, 5.739, 16.073], [9.872, 1.53, 15.693], [2.17, 8.897, 13.97], [0.511, 0.394, 14.956], [9.549, 4.116, 11.525], [4.271, 6.888, 14.19], [4.698, 2.709, 14.431], [6.169, 1.777, 14.82], [3.93, 5.778, 12.748], [8.368, 8.221, 14.789], [4.311, 4.435, 13.96], [7.652, 4.157, 14.127], [7.674, 6.818, 14.101], [2.249, 5.868, 12.233], [7.529, 9.57, 13.983], [1.031, 5.096, 13.199], [8.478, 2.819, 11.925], [0.552, 9.502, 13.795], [7.497, 2.505, 13.376]]}, "run_times": ["melt and quench of 2 cells with the learned potential PET-MAD, 64 runs (165 atoms): 2,324 to 6,083 s each on 4 vCPUs (AMD EPYC, Intel Xeon).", "r²SCAN relaxation, 128 runs (165 atoms): 109 to 715 s each on 16 vCPUs (AMD EPYC, Intel Xeon).", "HSE06 single point, 4 runs (165 atoms): 461 to 932 s each on 16 vCPUs (AMD EPYC, Intel Xeon)."]}